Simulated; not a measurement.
{"title": "Infrared bands before and after a step. First ligand exchange, on hydroxylated α-Al₂O₃(0001), with 15.3 bridging OH per nm²: Hf(OMe)₄ monomer binds at O–H and loses OMe as MeOH", "sort": "first ligand exchange", "process": "Steps of this sort occur in a precursor's half-cycle of atomic layer deposition. These molecules and this surface are one of many combinations that were calculated for comparison, and need not be a working process.", "equation": "O–H* + Hf(OMe)₄ → O–Hf(OMe)₃* + MeOH", "notation": "A star marks what is bound to the surface. OMe is methoxo. Hf(OMe)₄ arrives as a monomer.", "surface": "hydroxylated α-Al₂O₃(0001), with 15.3 bridging OH per nm²", "molecules": ["Hf(OMe)₄, tetramethoxohafnium", "MeOH, methanol"], "series": [{"series": "on several surfaces: Hf(OMe)₄ monomer binds at X–H and loses OMe as MeOH", "what_changes": "the surface", "here": "hydroxylated α-Al₂O₃(0001), with 15.3 bridging OH per nm²"}, {"series": "on hydroxylated α-Al₂O₃(0001), with 15.3 bridging OH per nm²: M(OMe)₄ binds at O–H and loses OMe as MeOH", "what_changes": "the central atom M", "here": "Hf (monomer)"}, {"series": "on hydroxylated α-Al₂O₃(0001), with 15.3 bridging OH per nm²: HfL₄ binds at O–H and loses L as HL", "what_changes": "the ligand L", "here": "OMe (monomer)"}], "method": {"structures": "The slab was cut from the bulk crystal, with 4 Al–O₃–Al layers, of which the lowest is held. Each outer Al was replaced by three H. Its back is bare and relaxed. The cell has r²SCAN+rVV10's own lattice constants. A learned potential (or in a few steps a rule) proposed the step's product, and r²SCAN+rVV10 in our DFT code relaxed it and the surface before the step. Lower forms may exist. The periodic cell is 12.58 by 12.58 Å at 120°, with about 10 Å of vacuum along z. For this record each method relaxed all but the 35 held atoms again, in that same cell, by our quasi-Newton optimiser on VASP's forces, to 0.015 eV/Å unless a doubt says otherwise.", "dft": "Plane-wave PAW DFT in VASP 6.6.1, with a cutoff of 520 eV, the Γ point alone, Gaussian smearing of 0.01 eV, a dipole correction, and no spin unless a note says so. A value is r²SCAN+rVV10's unless it names another method.", "vibrations": "Each method's force constants are from central differences of its forces, at ±0.03 Å, or ±0.015 Å for an H on C, N, O, F or another H. Only the atoms whose positions are listed move: the added and the reacting groups, some other groups whose bond to H the step stretches, shortens or turns, and some of the atoms that hold them. The others are held in place, and atoms that a translation of the slab relates share their constants.", "bands": "A band gathers nearby modes with one assignment, and gives their summed intensity and their mean wavenumber, weighted by the intensities of r²SCAN+rVV10's modes. Another method's modes, and those with every moving H replaced by D, are matched by overlap, and left out where that is poor. Modes under 300 cm⁻¹ aren't given, nor the slab's own, nor most that are dark because like groups move out of phase. A band's coupling is the kinetic energy that the held neighbours would have as free masses, as a share of its own. It's stated from 4%, where the band is less sure, and the band is left out from 8%, or from 30% for a ligand's own motion. Some that are given still lie among the slab's own phonons, and would mix with them.", "assignments": "Our code makes the assignments, by each bond's share of the potential energy and the bends' kinetic energies. Shares are rough for bends, and for bonds in a ring or a bridge, so a name with a share under half is unsure too. “On” lists a group's bonded neighbours, and a dash says nothing of a bond's order. Symmetric and antisymmetric compare a bridge's bonds to like atoms, and otherwise the like bonds of the atom that is named first. A skeletal bend changes the directions of the named atom's bonds to heavy atoms. Its share is scaled down above 1100 cm⁻¹, where such motion is mostly recoil. A group is called hydrogen-bonded if its H points towards a C, N, O or F within 2.2 Å, and weakly so within 2.6 Å. Those limits are 2.3 and 2.9 Å for a heavier chalcogen or halogen, and 1.8 and 2.05 Å for a hydride. A force constant is the Cartesian one between the bond's two atoms, along the bond, and not a valence one.", "intensities": "An intensity is the usual double-harmonic one, per mole of cells, for only the named directions of the field. The normal one is from the slope of the whole cell's dipole, so it includes the slab's screening, and is that for a field in the vacuum. That slope is found from the forces in fields of ±0.1 V/Å in PBEsol, and otherwise from the displacements. The in-plane one sums both directions, from PBEsol's Born charges by perturbation theory, with no dipole correction. These are rough on so few k-points, and what their sum misses zero by is taken off the slab's own heavy atoms. ", "anharmonicity": "“With anharmonicity” is an estimate for stretches of H, which takes each bond as a Morse oscillator whose exponent is from DFT's forces at ±0.06 Å, with one exponent for all of a carbon's H. It's rough for hydrogen-bonded groups."}, "known_errors": ["Against 27 measured bands of groups on oxides and nitrides, mostly as powders or films, r²SCAN+rVV10's wavenumbers (with anharmonicity for stretches of H, and otherwise harmonic) are a median 1.5% off, or 27 cm⁻¹, with 11 too high. 25 are within 6%, and the worst is 9% off. Of 24 differences of 20 cm⁻¹ or more between like bands, 19 have the right sign, and their median error is 60%. 2 more measured bands couldn't be matched with a calculated one. 1 hadn't finished, and couldn't turn the verdict. That missed our marks, which were a median of 2.5%, nine in ten within 6%, four signs in five, and differences to 50%.", "Intensities weren't checked on surfaces. In 21 measured bands of 8 small gases, r²SCAN+rVV10's are a median 18% off, and lie between 0.7 and 1.6 times the measured ones, which are themselves unsure by 10 to 20%.", "On 10 structures, letting one more shell of atoms move moved the bands above 1200 cm⁻¹ by a median of under 0.1% (at most 0.9%), and moved or split the lower ones by a median 0.7% (at most 7.4%). The former's intensities of over 10 km/mol changed by a median of under 1% (at most 87%).", "On 10 structures, a cutoff of 800 eV with finer grids (or on a metal a finer k-mesh and semicore shells) moved the bands above 1200 cm⁻¹ by a median 0.4% (at most 0.9%), and moved or split the lower ones by a median 0.2% (at most 2.1%). The former's intensities of over 10 km/mol changed by a median 3% (at most 25%).", "Wavenumbers are unscaled, and are for this one structure at rest, with its periodic images moving in phase. Overtones, Fermi resonances, line widths, temperature, other conformers and sites, and coupling to groups that are held are all left out."], "before_the_step": {"moving_atoms": "H₅O₅", "modes_given": "11 of 30", "bands": [{"assignment": "O–H stretch of OH on two Al", "at": "O123 O124", "modes": 2, "harmonic_per_cm": {"r²SCAN+rVV10": 3864, "rev-vdW-DF2": 3731, "PBEsol": 3757}, "with_anharmonicity_per_cm": 3678, "harmonic_with_D_per_cm": 2813, "bond_Å": {"r²SCAN+rVV10": 0.957, "rev-vdW-DF2": 0.968, "PBEsol": 0.968}, "force_constant_eV_per_Å2": 51.1}, {"assignment": "O–H stretch of OH on two Al", "at": "O114 O116", "modes": 2, "harmonic_per_cm": {"r²SCAN+rVV10": 3806, "rev-vdW-DF2": 3672, "PBEsol": 3674}, "with_anharmonicity_per_cm": 3619, "harmonic_with_D_per_cm": 2769, "bond_Å": {"r²SCAN+rVV10": 0.961, "rev-vdW-DF2": 0.972, "PBEsol": 0.973}, "force_constant_eV_per_Å2": 49.2}, {"assignment": "O–H stretch of hydrogen-bonded OH on two Al", "at": "O128", "modes": 1, "harmonic_per_cm": {"r²SCAN+rVV10": 3584, "rev-vdW-DF2": 3428, "PBEsol": 3403}, "with_anharmonicity_per_cm": 3375, "harmonic_with_D_per_cm": 2609, "normal_intensity_km_per_mol": {"r²SCAN+rVV10": 0.3, "rev-vdW-DF2": 0.3, "PBEsol": 0.3}, "bond_Å": {"r²SCAN+rVV10": 0.973, "rev-vdW-DF2": 0.986, "PBEsol": 0.989}, "force_constant_eV_per_Å2": 43.7, "hydrogen_bond": "2.08 Å from H to O"}, {"assignment": "bend of OH on two Al", "at": "O114 O116 O128", "modes": 4, "harmonic_per_cm": {"r²SCAN+rVV10": 941, "rev-vdW-DF2": 926, "PBEsol": 920}, "range_per_cm": [888, 967], "by_field_per_cm": {"normal": 936, "in_plane": 941}, "harmonic_with_D_per_cm": 708}, {"assignment": "bend of OH on two Al", "at": "O123 O124", "coupling_percent": 7, "modes": 2, "harmonic_per_cm": {"r²SCAN+rVV10": 791, "rev-vdW-DF2": 772, "PBEsol": 761}, "range_per_cm": [779, 796], "harmonic_with_D_per_cm": 623}], "strongest_left_out_for_their_coupling": ["Al–O stretch of OH on two Al", "bend of OH on two Al", "symmetric Al–O stretch of OH on two Al", "skeletal bend at OH on two Al"], "agreement": "rev-vdW-DF2's wavenumbers lie a mean 3.1% below r²SCAN+rVV10's, and it agrees on the order of 2 of 2 pairs of bands 20 to 200 cm⁻¹ apart. PBEsol's wavenumbers lie a mean 3.5% below r²SCAN+rVV10's, and it agrees on the order of 2 of 2 pairs of bands 20 to 200 cm⁻¹ apart.", "positions_Å": "O114 1.55 6.67 11.35; O116 6.04 5.11 11.35; O123 5.11 2.66 11.31; O124 4.21 7.32 11.31; O128 3.17 4.65 11.37; H135 1.95 6.38 12.18; H137 6.44 4.82 12.18; H143 5.28 2.92 12.22; H144 4.38 7.58 12.22; H151 3.92 5.27 11.39"}, "after_the_step": {"moving_atoms": "Al₆HfC₃H₁₃O₈", "modes_given": "44 of 93", "bands": [{"assignment": "O–H stretch of hydrogen-bonded OH on two Al and Hf", "at": "O124", "modes": 1, "harmonic_per_cm": {"r²SCAN+rVV10": 3710, "rev-vdW-DF2": 3583, "PBEsol": 3582}, "with_anharmonicity_per_cm": 3523, "harmonic_with_D_per_cm": 2697, "bond_Å": {"r²SCAN+rVV10": 0.968, "rev-vdW-DF2": 0.978, "PBEsol": 0.98}, "force_constant_eV_per_Å2": 46.0, "hydrogen_bond": "2.11 Å from H to O"}, {"assignment": "O–H stretch of hydrogen-bonded OH on two Al and Hf", "at": "O116", "modes": 1, "harmonic_per_cm": {"r²SCAN+rVV10": 3622, "rev-vdW-DF2": 3478, "PBEsol": 3449}, "with_anharmonicity_per_cm": 3427, "harmonic_with_D_per_cm": 2633, "normal_intensity_km_per_mol": {"r²SCAN+rVV10": 1.8, "rev-vdW-DF2": 0.9, "PBEsol": 0.4}, "bond_Å": {"r²SCAN+rVV10": 0.973, "rev-vdW-DF2": 0.984, "PBEsol": 0.987}, "force_constant_eV_per_Å2": 43.9, "hydrogen_bond": "2.00 Å from H to O"}, {"assignment": "O–H stretch of hydrogen-bonded OH on two Al", "at": "O123", "modes": 1, "harmonic_per_cm": {"r²SCAN+rVV10": 3454, "rev-vdW-DF2": 3300, "PBEsol": 3203}, "with_anharmonicity_per_cm": 3207, "harmonic_with_D_per_cm": 2518, "bond_Å": {"r²SCAN+rVV10": 0.977, "rev-vdW-DF2": 0.99, "PBEsol": 0.997}, "force_constant_eV_per_Å2": 41.3, "hydrogen_bond": "1.78 Å from H to O"}, {"assignment": "O–H stretch of hydrogen-bonded OH on two Al", "at": "O114", "modes": 1, "harmonic_per_cm": {"r²SCAN+rVV10": 3289, "rev-vdW-DF2": 3147, "PBEsol": 3074}, "with_anharmonicity_per_cm": 3014, "harmonic_with_D_per_cm": 2400, "bond_Å": {"r²SCAN+rVV10": 0.985, "rev-vdW-DF2": 0.998, "PBEsol": 1.004}, "force_constant_eV_per_Å2": 37.8, "hydrogen_bond": "1.69 Å from H to O"}, {"assignment": "antisymmetric C–H stretch of CH₃ on O", "at": "C161 C166 C171", "modes": 5, "harmonic_per_cm": {"r²SCAN+rVV10": 3011, "rev-vdW-DF2": 2932, "PBEsol": 2948}, "range_per_cm": [2997, 3027], "by_field_per_cm": {"normal": 3004, "in_plane": 3019}, "with_anharmonicity_per_cm": 2877, "harmonic_with_D_per_cm": 2232, "normal_intensity_km_per_mol": {"r²SCAN+rVV10": 110, "rev-vdW-DF2": 100, "PBEsol": 46}, "in_plane_intensity_km_per_mol": {"PBEsol": 170}, "bond_Å": {"r²SCAN+rVV10": 1.098, "rev-vdW-DF2": 1.107, "PBEsol": 1.109}, "force_constant_eV_per_Å2": 28.1}, {"assignment": "C–H stretch of CH₃ on O", "at": "C171", "modes": 1, "harmonic_per_cm": {"r²SCAN+rVV10": 2971, "rev-vdW-DF2": 2894, "PBEsol": 2915}, "with_anharmonicity_per_cm": 2835, "harmonic_with_D_per_cm": 2196, "normal_intensity_km_per_mol": {"r²SCAN+rVV10": 6.6, "rev-vdW-DF2": 7.6, "PBEsol": 8.6}, "in_plane_intensity_km_per_mol": {"PBEsol": 38}, "bond_Å": {"r²SCAN+rVV10": 1.101, "rev-vdW-DF2": 1.109, "PBEsol": 1.111}, "force_constant_eV_per_Å2": 27.3}, {"assignment": "symmetric C–H stretch of CH₃ on O", "at": "C161 C166 C171", "modes": 3, "harmonic_per_cm": {"r²SCAN+rVV10": 2931, "rev-vdW-DF2": 2859, "PBEsol": 2879}, "range_per_cm": [2911, 2948], "by_field_per_cm": {"normal": 2942, "in_plane": 2928}, "with_anharmonicity_per_cm": 2796, "harmonic_with_D_per_cm": 2101, "normal_intensity_km_per_mol": {"r²SCAN+rVV10": 72, "rev-vdW-DF2": 64, "PBEsol": 130}, "in_plane_intensity_km_per_mol": {"PBEsol": 250}, "bond_Å": {"r²SCAN+rVV10": 1.101, "rev-vdW-DF2": 1.109, "PBEsol": 1.11}, "force_constant_eV_per_Å2": 27.5}, {"assignment": "antisymmetric deformation of CH₃ on O", "at": "C161 C166 C171", "modes": 6, "harmonic_per_cm": {"r²SCAN+rVV10": 1486, "rev-vdW-DF2": 1440, "PBEsol": 1421}, "range_per_cm": [1482, 1492], "harmonic_with_D_per_cm": 1073, "normal_intensity_km_per_mol": {"r²SCAN+rVV10": 5.3, "rev-vdW-DF2": 5.2, "PBEsol": 3.4}, "in_plane_intensity_km_per_mol": {"PBEsol": 13}}, {"assignment": "umbrella of CH₃ on O", "at": "C161 C166 C171", "modes": 3, "harmonic_per_cm": {"r²SCAN+rVV10": 1458, "rev-vdW-DF2": 1416, "PBEsol": 1393}, "range_per_cm": [1455, 1463], "harmonic_with_D_per_cm": 1072, "normal_intensity_km_per_mol": {"r²SCAN+rVV10": 0.8, "rev-vdW-DF2": 0.8, "PBEsol": 0.4}, "in_plane_intensity_km_per_mol": {"PBEsol": 11}}, {"assignment": "O–C stretch of CH₃ on O", "at": "C171", "share_percent": 60, "mixed_with": "rock of CH₃ on O (23%)", "modes": 1, "harmonic_per_cm": {"r²SCAN+rVV10": 1192, "rev-vdW-DF2": 1159, "PBEsol": 1190}, "harmonic_with_D_per_cm": 1187, "normal_intensity_km_per_mol": {"r²SCAN+rVV10": 58, "rev-vdW-DF2": 60, "PBEsol": 78}, "in_plane_intensity_km_per_mol": {"PBEsol": 300}, "bond_Å": {"r²SCAN+rVV10": 1.389, "rev-vdW-DF2": 1.396, "PBEsol": 1.388}, "force_constant_eV_per_Å2": 23.8}, {"assignment": "rock of CH₃ on O", "at": "C161 C166 C171", "modes": 6, "harmonic_per_cm": {"r²SCAN+rVV10": 1176, "rev-vdW-DF2": 1141, "PBEsol": 1132}, "range_per_cm": [1171, 1183], "harmonic_with_D_per_cm": 913, "normal_intensity_km_per_mol": {"r²SCAN+rVV10": 13, "rev-vdW-DF2": 5.8, "PBEsol": 41}, "in_plane_intensity_km_per_mol": {"PBEsol": 180}}, {"assignment": "bend of OH on two Al", "at": "O114", "modes": 1, "harmonic_per_cm": {"r²SCAN+rVV10": 1117, "rev-vdW-DF2": 1099, "PBEsol": 1100}, "harmonic_with_D_per_cm": 824, "normal_intensity_km_per_mol": {"r²SCAN+rVV10": 1.8, "rev-vdW-DF2": 1.5, "PBEsol": 4.3}}, {"assignment": "O–C stretch of CH₃ on O", "at": "C161 C166", "modes": 2, "harmonic_per_cm": {"r²SCAN+rVV10": 1109, "rev-vdW-DF2": 1080, "PBEsol": 1110}, "range_per_cm": [1103, 1122], "by_field_per_cm": {"normal": 1122, "in_plane": 1107}, "normal_intensity_km_per_mol": {"r²SCAN+rVV10": 68, "rev-vdW-DF2": 58, "PBEsol": 37}, "in_plane_intensity_km_per_mol": {"PBEsol": 290}, "bond_Å": {"r²SCAN+rVV10": 1.404, "rev-vdW-DF2": 1.411, "PBEsol": 1.402}, "force_constant_eV_per_Å2": 22.5}, {"assignment": "bend of OH on two Al", "at": "O123", "share_percent": 79, "mixed_with": "bend of OH on two Al and Hf (19%)", "modes": 1, "harmonic_per_cm": {"r²SCAN+rVV10": 1058, "rev-vdW-DF2": 1045, "PBEsol": 1063}, "harmonic_with_D_per_cm": 791, "normal_intensity_km_per_mol": {"r²SCAN+rVV10": 0.1, "rev-vdW-DF2": 0.0, "PBEsol": 1.0}}, {"assignment": "bend of OH on two Al", "at": "O114", "modes": 1, "harmonic_per_cm": {"r²SCAN+rVV10": 1014, "rev-vdW-DF2": 1006, "PBEsol": 1036}, "harmonic_with_D_per_cm": 734}, {"assignment": "bend of OH on two Al and Hf", "at": "O116", "share_percent": 69, "mixed_with": "bend of OH on two Al (27%)", "modes": 1, "harmonic_per_cm": {"r²SCAN+rVV10": 1001, "rev-vdW-DF2": 987}, "harmonic_with_D_per_cm": 753}, {"assignment": "bend of OH on two Al and Hf", "at": "O124", "share_percent": 53, "mixed_with": "bend of OH on two Al (43%)", "modes": 2, "harmonic_per_cm": {"r²SCAN+rVV10": 914, "rev-vdW-DF2": 904, "PBEsol": 889}}, {"assignment": "bend of OH on two Al and Hf", "at": "O116 O124", "coupling_percent": 6, "modes": 2, "harmonic_per_cm": {"r²SCAN+rVV10": 823, "rev-vdW-DF2": 801, "PBEsol": 806}, "range_per_cm": [816, 837], "by_field_per_cm": {"normal": 832, "in_plane": 823}, "harmonic_with_D_per_cm": 630}, {"assignment": "symmetric Al–O stretch of O on two Al and Hf", "at": "O128", "share_percent": 32, "mixed_with": "Hf–O stretch of O on two Al and Hf (26%); skeletal bend at Al on six O (23%)", "coupling_percent": 4, "modes": 1, "harmonic_per_cm": {"r²SCAN+rVV10": 769, "rev-vdW-DF2": 749, "PBEsol": 753}, "bond_Å": {"r²SCAN+rVV10": 1.798, "rev-vdW-DF2": 1.808, "PBEsol": 1.805}, "force_constant_eV_per_Å2": 10.4}, {"assignment": "antisymmetric Al–O stretch of O on two Al and Hf", "at": "O128", "share_percent": 19, "mixed_with": "skeletal bend at Al on six O (17%); antisymmetric Al–O stretch of OH on two Al (16%)", "coupling_percent": 7, "modes": 1, "harmonic_per_cm": {"r²SCAN+rVV10": 636, "rev-vdW-DF2": 619, "PBEsol": 618}, "harmonic_with_D_per_cm": 626, "bond_Å": {"r²SCAN+rVV10": 1.833, "rev-vdW-DF2": 1.844, "PBEsol": 1.839}, "force_constant_eV_per_Å2": 7.9}, {"assignment": "symmetric Hf–O stretch of O on C and Hf", "at": "O162 O167", "share_percent": 44, "mixed_with": "motion of the slab's own bonds (29%)", "coupling_percent": 19, "modes": 1, "harmonic_per_cm": {"r²SCAN+rVV10": 466, "rev-vdW-DF2": 454, "PBEsol": 453}, "harmonic_with_D_per_cm": 451, "normal_intensity_km_per_mol": {"r²SCAN+rVV10": 1.7, "rev-vdW-DF2": 1.0, "PBEsol": 0.5}, "bond_Å": {"r²SCAN+rVV10": 2.007, "rev-vdW-DF2": 2.019, "PBEsol": 2.013}, "force_constant_eV_per_Å2": 13.9}, {"assignment": "Hf–O stretch of O on C and Hf", "at": "O167 O172", "share_percent": 42, "mixed_with": "motion of the slab's own bonds (22%); skeletal bend at Al on six O (16%)", "coupling_percent": 21, "modes": 2, "harmonic_per_cm": {"r²SCAN+rVV10": 434, "rev-vdW-DF2": 426, "PBEsol": 424}, "range_per_cm": [421, 451], "harmonic_with_D_per_cm": 422, "bond_Å": {"r²SCAN+rVV10": 1.999, "rev-vdW-DF2": 2.009, "PBEsol": 1.999}, "force_constant_eV_per_Å2": 13.6}], "strongest_left_out_for_their_coupling": ["antisymmetric Hf–O stretch of O on C and Hf", "Al–O stretch of OH on two Al", "skeletal bend at Al on six O", "Al–O stretch of OH on two Al and Hf", "skeletal bend at Hf on six O", "symmetric Hf–O stretch of O on C and Hf"], "agreement": "rev-vdW-DF2's wavenumbers lie a mean 2.6% below r²SCAN+rVV10's, and it agrees on the order of 38 of 38 pairs of bands 20 to 200 cm⁻¹ apart. PBEsol's wavenumbers lie a mean 2.6% below r²SCAN+rVV10's, and it agrees on the order of 31 of 31 pairs of bands 20 to 200 cm⁻¹ apart.", "positions_Å": "Al100 1.81 5.18 10.17; Al102 6.27 3.60 10.10; Al103 5.41 8.32 10.11; Al109 3.57 3.15 10.47; Al110 2.64 7.79 10.45; Al112 7.18 6.26 10.46; O114 1.50 6.68 11.31; O116 6.08 5.14 11.47; O123 5.12 2.68 11.28; O124 4.18 7.36 11.45; O128 3.20 4.67 11.34; H135 1.75 6.47 12.24; H137 6.66 4.68 12.10; H143 5.19 2.91 12.23; H144 4.23 8.03 12.15; Hf155 4.27 5.53 12.80; C161 5.65 3.53 14.83; O162 4.86 3.84 13.71; H163 5.97 4.44 15.36; H164 5.08 2.90 15.53; H165 6.55 2.98 14.52; C166 2.24 6.98 14.69; O167 2.54 6.06 13.68; H168 3.10 7.15 15.35; H169 1.40 6.62 15.31; H170 1.94 7.95 14.26; C171 5.96 7.85 14.47; O172 5.32 6.73 13.96; H173 6.83 8.13 13.85; H174 5.28 8.72 14.53; H175 6.33 7.67 15.49"}, "difference_spectrum": {"about": "r²SCAN+rVV10's harmonic spectrum of the moving groups alone, after the step less before, for a field along the normal, with Gaussian lines 20 cm⁻¹ wide at half height. These are its largest peaks above 1080 cm⁻¹ that come from the bands given, each as the km/mol of one line of the same height. A band that only shifts makes a loss beside a gain, though one of the two can be too low or too weak to be listed. Gases aren't included. Nor are any groups that were held, whose intensities can change by as much or more, as an adsorbate screens or turns them.", "peaks": [{"per_cm": 3864, "mostly": "O–H stretch of OH on two Al"}, {"per_cm": 3806, "mostly": "O–H stretch of OH on two Al"}, {"per_cm": 3710, "mostly": "O–H stretch of hydrogen-bonded OH on two Al and Hf"}, {"per_cm": 3622, "gain": 1.8, "mostly": "O–H stretch of hydrogen-bonded OH on two Al and Hf"}, {"per_cm": 3454, "mostly": "O–H stretch of hydrogen-bonded OH on two Al"}, {"per_cm": 3289, "mostly": "O–H stretch of hydrogen-bonded OH on two Al"}, {"per_cm": 3003, "gain": 91, "mostly": "antisymmetric C–H stretch of CH₃ on O"}, {"per_cm": 2946, "mostly": "symmetric C–H stretch of CH₃ on O"}, {"per_cm": 2911, "gain": 6.2, "mostly": "symmetric C–H stretch of CH₃ on O"}, {"per_cm": 1485, "gain": 5.2, "mostly": "antisymmetric deformation of CH₃ on O"}, {"per_cm": 1192, "gain": 60, "mostly": "O–C stretch of CH₃ on O"}, {"per_cm": 1122, "mostly": "O–C stretch of CH₃ on O"}], "held_groups": "By PBEsol's forces in fields of ±0.1 V/Å, and with each bond as a local mode, the held bonds' stretches' summed normal intensity goes from 89 to 95 km/mol for 16 O–H."}, "run_times": ["r²SCAN+rVV10 relaxation in VASP, after a rough warm-up in PBEsol, 2 runs (154 to 169 atoms): 964 to 2,614 s each on 32 vCPUs (AMD EPYC, Intel Xeon).", "r²SCAN+rVV10 force constants and dipole derivatives by finite differences in VASP, after a rough warm-up in PBEsol, 13 runs (154 to 169 atoms): 1,996 to 8,130 s each on 32 vCPUs (AMD EPYC, Intel Xeon).", "rev-vdW-DF2 relaxation in VASP, after a rough warm-up in PBEsol, 2 runs (154 to 169 atoms): 1,703 to 1,733 s each on 16 vCPUs (AMD EPYC).", "rev-vdW-DF2 force constants and dipole derivatives by finite differences in VASP, after a rough warm-up in PBEsol, 8 runs (154 to 169 atoms): 1,138 to 6,557 s each on 16 vCPUs (AMD EPYC).", "PBEsol relaxation in VASP, after a rough warm-up in PBEsol, 2 runs (154 to 169 atoms): 1,087 to 2,647 s each on 16 vCPUs (AMD EPYC, Intel Xeon).", "PBEsol force constants and dipole derivatives by finite differences in VASP, after a rough warm-up in PBEsol, 8 runs (154 to 169 atoms): 805 to 7,327 s each on 16 vCPUs (AMD EPYC, Intel Xeon).", "PBEsol Born charges by perturbation theory in VASP, after a rough warm-up in PBEsol, 2 runs (154 to 169 atoms): 4,507 to 10,898 s each on 16 vCPUs (AMD EPYC).", "PBEsol forces in two fields along the normal in VASP, after a rough warm-up in PBEsol, 2 runs (154 to 169 atoms): 464 to 660 s each on 16 vCPUs (AMD EPYC)."]}